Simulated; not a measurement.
{"subject": "Diffusion of one Pt adatom on bare wurtzite ZnO(10-10)", "series": ["Adatoms on bare wurtzite ZnO(10-10), in which the adatom changes", "Pt adatoms on bare faces of compounds and semiconductors, in which the substrate changes"], "substrate": "The cell has Zn₆₄O₆₄ and one adatom, in 12.90 × 10.39 Å at 90°, and is 24.8 Å high. The slab was cut from the bulk crystal, with 4 bilayers, of which the lowest 2 are held. Its back is bare. Its lattice constants are r²SCAN+rVV10's. The clean slab was relaxed in each semilocal method, also from one random shake, which found nothing lower by over 0.02 eV.", "method": {"r²SCAN+rVV10": "Plane-wave PAW in the DFT code, with a cutoff of 570 eV (the middle of a smooth one), 2 × 2 k-points shifted off Γ, Gaussian smearing of 0.01 eV extrapolated to zero, and a dipole correction. Spin is collinear, with a free moment. Each site and saddle is converged to 0.03 eV/Å on DFT's own forces, and each saddle's DFT curvature along its path is negative or nearly zero, unless a doubt says otherwise. Forces had an SCF tolerance of 1e-6 eV an atom, which is looser than the default. Each energy had the default, and the program's search for lower electronic states.", "rev-vdW-DF2": "Converged in the same way in the same cell, with a cutoff of 510 eV. Its points began at r²SCAN+rVV10's, and it had no search of its own for other sites or paths.", "PBEsol": "Converged in the same way in the same cell, with a cutoff of 510 eV. Its points began at r²SCAN+rVV10's, and it had no search of its own for other sites or paths.", "HSE06+D3(BJ)": "Single points on r²SCAN+rVV10's structures, at 510 eV, with the search for lower electronic states. D3 has its published weights, under which its coefficients can jump along a path, so the barriers are HSE06's without it. Only each route's highest saddle was repeated.", "search": "The learned potential PET-MAD-S v1.6.0, corrected to this case's 32 r²SCAN+rVV10 points, proposed the structures. From 18 unlike places it found 6 sites and traced 14 paths between sites. Exchange with the surface's atoms isn't covered. Every energy here is DFT's, but which sites a saddle joins, and the stability of each point in other directions, rest on that corrected potential. Further rounds let routes stop at minima beneath the surface that lie above the lowest site, but DFT converged no lower route, so the sites and routes are the earlier rounds'.", "left_out": "The energies have no zero-point or thermal part, and no spin–orbit coupling. The cell is neutral, and the surface has no defects but those named."}, "known_errors": ["Against 87 measured barriers on flat faces, mostly of metals, r²SCAN+rVV10's median error is 26% (0.08 eV), more often too high than too low, which misses our mark of 20%. Between cases that share an adatom or a substrate and differ by over 0.1 eV, it has the right order in 169 of 186 pairs, with a mean error of 47% of the mean difference. The measurements have errors too, and those of different laboratories sometimes differ severalfold. Only 9 of them aren't on metals (Ge(001), Si(001), TiO2(110), graphene), and there the median error is 31% (0.09 eV), or 26% in PBEsol.", "Against 26 measured adsorption energies of metal atoms, nearly all on metals, r²SCAN+rVV10's median error is 26% (0.53 eV; always guessing the measured median gives 15%), and it binds too strongly in 21. That misses our mark of 10%.", "A harder search from other starts, begun on another potential, was made for 19 random cases of this sort (4 slower ones, on the less symmetric faces above all, had not ended, and may do worse). It changed 1 of 18 barriers by over 0.03 eV (+0.12 eV), and 3 more had a value in only one of the searches. Rearranged structures are only met by chance, and it met one over 0.1 eV below the usual search's lowest in 4 of those cases. In one its lowest site was 0.1 eV (3%) lower.", "Thicker or wider slabs of this sort weren't tried with an adatom."], "meanings": "An adsorption energy is from the clean slab and the free atom, and is negative where the atom binds. A barrier for hopping is the highest saddle on the lowest route that was found from the adatom's lowest site to a copy of it, less that site's energy. A structure counts as rearranged, and not as a site, if an atom of the slab has left its place, or if the adatom lies over 2 Å below where it would touch the slab from above (by covalent radii).", "doubts": ["Some of these results are doubtful; see the notes after them."], "energies_eV": {"barrier for hopping, in the easiest direction": {"r²SCAN+rVV10": 0.527, "rev-vdW-DF2": 0.432, "PBEsol": 0.295, "HSE06": 0.775}, "barrier for hopping, in any other direction": {"r²SCAN+rVV10": 1.332, "rev-vdW-DF2": 1.302, "PBEsol": 1.334, "HSE06": 1.499}, "adsorption energy": {"r²SCAN+rVV10": -3.09, "rev-vdW-DF2": -3.018, "PBEsol": -3.159, "HSE06+D3(BJ)": -2.777}, "adsorption energy in the rearranged structure": {"r²SCAN+rVV10": -3.584}}, "agreement_between_methods": ["The barrier for hopping spans 0.480 eV among these 4 methods, or 95% of their mean size.", "The adsorption energy spans 0.382 eV among these 4 methods, or 13% of their mean size.", "They agree on the sign of each energy that more than one of them gives."], "rates_per_second": {"about": "At 25, 100, 250 and 400 °C, for crossing one copy of that saddle from the site that its barrier counts from, by transition-state theory with no tunnelling or recrossing. Every method takes r²SCAN+rVV10's prefactors, which treat the adatom alone, on a held slab, as a quantum harmonic oscillator. The prefactors haven't been checked against measurements, and an error of 0.1 eV in a barrier changes a rate 49-fold at 25 °C and 5.6-fold at 400 °C.", "hopping, in the easiest direction": {"prefactor": "9.0e11, 9.0e11, 9.1e11, 9.1e11 (from vibrations of 1.0, 3.0 and 4.9 THz at the site, and 3.3 and 5.2 THz across the saddle)", "r²SCAN+rVV10": "1.1e3, 6.9e4, 7.6e6, 1.0e8", "rev-vdW-DF2": "4.5e4, 1.3e6, 6.2e7, 5.3e8", "PBEsol": "9.3e6, 9.4e7, 1.3e9, 5.6e9", "HSE06": "7.2e-2, 3.1e1, 3.1e4, 1.4e6", "fastest_over_slowest": "1.3e8, 3.0e6, 4.2e4, 3.9e3"}, "hopping, in any other direction": {"prefactor": "2.4e12, 2.4e12, 2.4e12, 2.4e12 (from vibrations of 1.0, 3.0 and 4.9 THz at the site, and 2.2 and 2.9 THz across the saddle)", "r²SCAN+rVV10": "7.4e-11, 2.5e-6, 3.5e-1, 2.6e2", "rev-vdW-DF2": "2.4e-10, 6.3e-6, 6.9e-1, 4.3e2", "PBEsol": "6.9e-11, 2.3e-6, 3.4e-1, 2.5e2", "HSE06": "1.1e-13, 1.4e-8, 8.7e-3, 1.4e1", "fastest_over_slowest": "2.1e3, 4.6e2, 79, 30"}}, "routes_in_r²SCAN+rVV10": {"barrier for hopping, in the easiest direction": "The route runs along [1-210]. On the corrected potential the route has 4 moves, of 1.9, 0.3, 0.5 and 1.9 Å, and advances by (-3.2, 0.0) Å.", "barrier for hopping, in any other direction": "The route runs across [1-210]. On the corrected potential the route has 4 moves, of 1.6, 0.9, 2.4 and 1.9 Å, and advances by (0.0, -5.2) Å."}, "sites_and_saddles_in_r²SCAN+rVV10": {"lowest site": {"nearest_neighbours_A": "1 O at 1.94, 1 Zn at 2.49, 1 Zn at 2.96, 1 Zn at 2.97", "height_over_the_clean_slab's_outermost_atom_A": 1.5, "most_displaced_atom_of_the_slab": "Zn, by 0.47 Å", "adatom's_Bader_charge_e": -0.06, "adatom's_Hirshfeld_moment_muB": 0.0, "highest_filled_and_lowest_empty_level_at_the_sampled_k_points_from_the_vacuum_eV": {"r²SCAN+rVV10": [-5.67, -4.11], "HSE06+D3(BJ)": [-6.1, -3.58]}, "atoms_around_the_adatom_A": "Pt 0.00 0.00 0.00; O 0.00 -1.15 -1.56; Zn 0.00 2.03 -1.44; Zn 1.72 -0.46 -2.37; Zn -1.72 -0.46 -2.37; O 1.62 1.46 -2.52; O -1.63 1.46 -2.52; Zn 0.00 -3.04 -1.80; O 3.23 -1.19 -1.49; O -3.23 -1.20 -1.49; O 0.00 3.91 -1.51"}, "saddle of the hop in the easiest direction": {"energy_over_the_lowest_site_eV": 0.527, "nearest_neighbours_A": "1 O at 1.91, 1 Zn at 2.40, 1 O at 2.64, 1 Zn at 2.70, 1 Zn at 2.73", "height_over_the_clean_slab's_outermost_atom_A": 0.98, "most_displaced_atom_of_the_slab": "O, by 1.30 Å, with its neighbours 1 Zn at 1.91, 1 Pt at 1.91, 1 Zn at 2.01 Å", "adatom's_Bader_charge_e": -0.1, "adatom's_Hirshfeld_moment_muB": 0.0, "highest_filled_and_lowest_empty_level_at_the_sampled_k_points_from_the_vacuum_eV": {"r²SCAN+rVV10": [-5.56, -4.32], "HSE06+D3(BJ)": [-6.19, -3.84]}, "adatom's_rough_share_of_the_motion_along_the_path": 0.69, "atoms_around_the_adatom_A": "Pt 0.00 0.00 0.00; O 1.68 -0.91 -0.15; Zn -1.05 0.20 -2.15; O -2.43 -0.42 -0.92; Zn 0.82 -2.33 -1.10; Zn 0.64 2.45 -1.02; Zn 2.53 0.04 -1.69; O -1.00 2.13 -2.10; Zn -2.37 -2.27 -1.26; O 2.36 1.97 -1.91; O -0.75 -3.11 -1.86; O -0.85 -0.60 -3.86; Zn -2.51 2.99 -1.33"}, "saddle of the hop in another direction": {"energy_over_the_lowest_site_eV": 1.332, "nearest_neighbours_A": "1 Zn at 2.47, 1 Zn at 2.48", "height_over_the_clean_slab's_outermost_atom_A": 1.71, "most_displaced_atom_of_the_slab": "Zn, by 0.21 Å", "adatom's_Bader_charge_e": -0.07, "adatom's_Hirshfeld_moment_muB": 0.23, "highest_filled_and_lowest_empty_level_at_the_sampled_k_points_from_the_vacuum_eV": {"r²SCAN+rVV10": [-5.85, -5.16], "HSE06+D3(BJ)": [-6.36, -4.74]}, "adatom's_rough_share_of_the_motion_along_the_path": 0.75, "atoms_around_the_adatom_A": "Pt 0.00 0.00 0.00; Zn -1.60 0.03 -1.88; Zn 1.63 0.04 -1.87; O 0.02 -0.69 -2.76; O -1.57 1.91 -1.73; O 1.61 1.92 -1.74; Zn 0.02 2.52 -2.59; Zn 0.02 -2.64 -2.54; O -1.59 -3.26 -1.71; O 1.62 -3.27 -1.71"}, "rearranged structure": {"energy_over_the_lowest_site_eV": -0.494, "nearest_neighbours_A": "1 O at 2.03, 1 O at 2.11, 2 Zn at 2.48, 2 Zn at 2.77, 1 Zn at 2.95, 1 Zn at 2.96", "height_over_the_clean_slab's_outermost_atom_A": -1.37, "most_displaced_atom_of_the_slab": "Zn, by 1.76 Å, with its neighbours 2 O at 1.88, 1 O at 2.03, 1 Pt at 2.48 Å", "adatom's_Bader_charge_e": -0.1, "adatom's_Hirshfeld_moment_muB": 0.0, "highest_filled_and_lowest_empty_level_at_the_sampled_k_points_from_the_vacuum_eV": {"r²SCAN+rVV10": [-5.71, -3.93]}, "atoms_around_the_adatom_A": "Pt 0.00 0.00 0.00; O 0.00 -1.30 -1.56; O 0.00 0.99 1.86; Zn 0.00 1.92 -1.56; Zn 0.00 -1.00 2.27; Zn 1.54 1.95 1.21; Zn -1.54 1.96 1.21; Zn -1.69 -0.66 -2.33; Zn 1.69 -0.66 -2.33; O -1.75 -1.60 1.96; O 1.75 -1.60 1.96; O -1.65 1.30 -2.43; O 1.65 1.30 -2.43; Zn -3.06 -0.75 0.69; Zn 3.07 -0.75 0.69; O -3.18 1.21 0.49; O 3.18 1.21 0.49; Zn 0.00 -3.27 -1.49; O -3.20 -1.33 -1.30; O 3.20 -1.33 -1.30; Zn 1.63 -3.25 1.13; Zn -1.63 -3.26 1.13; O 0.00 -3.94 0.41; Zn -3.22 1.89 -1.43; Zn 3.22 1.89 -1.43; O 0.00 3.86 -1.45"}}, "clean_surface": {"band_edges_on_a_Γ_centred_2x2_mesh_from_the_vacuum_eV": {"r²SCAN+rVV10": [-5.91, -4.65], "HSE06+D3(BJ)": [-6.7, -4.17]}, "the_same_at_the_k_points_of_the_adatom's_runs,_which_can_miss_the_edges": {"r²SCAN+rVV10": [-6.07, -4.2], "HSE06+D3(BJ)": [-6.86, -3.74]}}, "free_atom": {"moment_muB": {"r²SCAN+rVV10": 2.0, "rev-vdW-DF2": 2.0, "PBEsol": 2.0, "HSE06+D3(BJ)": 2.0}, "has_fractional_occupations_in": ["rev-vdW-DF2", "PBEsol"]}, "notes_on_the_results": {"doubts": ["The search met a structure in which the atom has gone beneath the surface, or displaced or reacted with its atoms, and which is 0.49 eV lower in r²SCAN+rVV10. So any barriers are those of a metastable adatom, and the barrier to that structure, which wasn't calculated, may be lower.", "For the saddle of the hop in another direction, the program warned in r²SCAN+rVV10 of cancelled moments."]}, "run_times": ["r²SCAN+rVV10 relaxation of a clean slab (128 atoms): 177 s on 16 vCPUs (AMD EPYC).", "search for sites and paths on the learned potential PET-MAD-S v1.6.0 (129 atoms): 274 s on 16 vCPUs (AMD EPYC).", "r²SCAN+rVV10 single points that steer the search in the DFT code, 9 runs (129 atoms): 24 to 47 s each on one H100.", "search for sites and paths on the learned potential PET-MAD-S v1.6.0, corrected to the DFT points so far, 5 runs (129 atoms): 210 to 2,888 s each on 16 vCPUs (AMD EPYC, Intel Xeon).", "r²SCAN+rVV10 points that settle a minimum, and its search for lower states, in the DFT code, 2 runs (129 atoms): 49 to 58 s each on one H100.", "r²SCAN+rVV10 points that settle a saddle, and its search for lower states, in the DFT code, 2 runs (129 atoms): 66 to 83 s each on one H100.", "r²SCAN+rVV10 single point of a clean slab, with the search for lower states, in the DFT code (128 atoms): 124 s on 16 vCPUs (AMD EPYC).", "r²SCAN+rVV10 states of a free atom in the DFT code (1 atoms): 323 s on 8 vCPUs (AMD EPYC).", "r²SCAN+rVV10 single point of a clean slab, for its band edges, in the DFT code (128 atoms): 7 s on one H200.", "r²SCAN+rVV10 single points for the adatom's vibrations in the DFT code, 3 runs (129 atoms): 31 to 46 s each on one H100.", "rev-vdW-DF2 relaxation of a clean slab, 2 runs (128 atoms): 33 to 136 s each on 16 vCPUs (AMD EPYC).", "rev-vdW-DF2 single point of a clean slab, with the search for lower states, in the DFT code (128 atoms): 88 s on 16 vCPUs (AMD EPYC).", "rev-vdW-DF2 states of a free atom in the DFT code (1 atoms): 52 s on 8 vCPUs (AMD EPYC).", "rev-vdW-DF2 points that settle a minimum, and its search for lower states, in the DFT code (129 atoms): 49 s on one H100.", "rev-vdW-DF2 points that settle a saddle, and its search for lower states, in the DFT code, 2 runs (129 atoms): 63 to 68 s each on one H100.", "PBEsol relaxation of a clean slab, 2 runs (128 atoms): 18 to 107 s each on 16 vCPUs (AMD EPYC).", "PBEsol single point of a clean slab, with the search for lower states, in the DFT code (128 atoms): 101 s on 16 vCPUs (AMD EPYC).", "PBEsol states of a free atom in the DFT code (1 atoms): 22 s on 8 vCPUs (AMD EPYC).", "PBEsol points that settle a minimum, and its search for lower states, in the DFT code (129 atoms): 35 s on one H100.", "PBEsol points that settle a saddle, and its search for lower states, in the DFT code, 2 runs (129 atoms): 49 to 59 s each on one H100.", "HSE06+D3(BJ) single point of a clean slab, with the search for lower states, in the DFT code (128 atoms): 51 s on one H200.", "HSE06+D3(BJ) states of a free atom in the DFT code (1 atoms): 70 s on 8 vCPUs (AMD EPYC).", "HSE06+D3(BJ) single point of a clean slab, for its band edges, in the DFT code (128 atoms): 11 s on one H200.", "HSE06+D3(BJ) single points, with the search for lower states, in the DFT code (129 atoms): 214 s on one H100."]}